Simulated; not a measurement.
{"formula": "Ir3Si5", "space_group": "P2_1/c", "property": "pair of antisites", "of": {"defect": "Ir and Si on each other's sites", "charge": 0}, "method": {"name": "r²SCAN supercell, relaxed in a fixed cell", "program": "dft", "known_error": "It wasn't checked against measurement; in our tests larger cells changed it by up to 0.52 eV, and may change it by more where the two atoms aren't neighbours or leave their sites."}, "notes": ["Two nearby atoms of unlike elements, from among Ir and Si, were exchanged in a supercell of 128 atoms that repeats every 11.6 Å, and all atoms were relaxed in the fixed cell.", "Only the neutral defect was calculated, though in a crystal with a gap a charged one may cost less.", "An element's sites are numbered in the order in which the structure lists them.", "The values leave out spin–orbit coupling.", "The remaining notes are on the crystal's structure and ground state.", "In an intermetallic compound, boride, carbide or silicide of a transition metal, the gap in r²SCAN can be too wide as well as too narrow."], "values": {"energy_to_exchange_two_nearby_atoms_eV": 2.64}, "structure": {"cell": {"a": 6.427, "b": 14.223, "c": 11.563, "beta": 116.51}, "sites": [["Ir", "4e", 0.0491, 0.2475, 0.2557], ["Ir", "4e", 0.0801, 0.5432, 0.2725], ["Ir", "4e", 0.2332, 0.6642, 0.9941], ["Ir", "4e", 0.236, 0.6662, 0.6329], ["Ir", "4e", 0.4283, 0.0983, 0.1111], ["Ir", "4e", 0.4324, 0.0933, 0.6033], ["Si", "4e", 0.0482, 0.1495, 0.0912], ["Si", "4e", 0.0732, 0.1573, 0.4316], ["Si", "4e", 0.1339, 0.1094, 0.6716], ["Si", "4e", 0.1387, 0.1133, 0.8912], ["Si", "4e", 0.2569, 0.5105, 0.924], ["Si", "4e", 0.2587, 0.5123, 0.7052], ["Si", "4e", 0.328, 0.5566, 0.165], ["Si", "4e", 0.3507, 0.5627, 0.5086], ["Si", "4e", 0.3827, 0.7482, 0.8562], ["Si", "4e", 0.4473, 0.2197, 0.3066]], "relaxed_in": "r²SCAN", "starting_structure": "a calculated one from the Materials Project"}, "ground_state": {"method": "r²SCAN", "program": "dft", "energy_above_hull_meV_per_atom": 0, "magnetic_order": "none"}, "notes_on_the_results": {"notes": ["The cheapest pair is Ir4–Si6 (2.32 Å), whose exchange takes 2.64 eV.", "The mean distance to the atoms that were nearest to each site goes from 2.43 to 2.64 Å with Si on Ir4's site (5 Si and 1 Ir, which end at 2.25 to 3.37 Å) and from 2.47 to 2.84 Å with Ir on Si6's site (3 Ir and 3 Si, which end at 2.25 to 3.05 Å). Those atoms are each site's nearest before the swap, and needn't be so afterwards. The distances that shorten by 0.4 Å or more, to under 3.6 Å, are 1 Ir–Si from 2.69 to 2.26 Å, 1 Ir–Si from 2.94 to 2.48 Å, 1 Ir–Si from 3.66 to 2.59 Å, 1 Si–Si from 3.08 to 2.67 Å and 1 Si–Si from 3.98 to 3.48 Å. In all, 1 Si and 1 Ir move by 0.7 to 0.9 Å.", "The crystal's gap in r²SCAN is 1.09 eV, and the swap leaves 2.0 empty states in it, about 0.7 eV above the valence band.", "A learned potential (PET-OMat) gave DFT its first guesses, and found no other low minimum by pushing the atoms around this pair, leaving aside any in which it goes back. Also relaxed: Ir3–Si7 (2.35 Å), 0.71 eV higher; Ir5–Si4 (2.40 Å), 0.76 eV higher; Ir6–Si7 (2.44 Å), 0.89 eV higher; Ir3–Si3 (2.41 Å), 0.90 eV higher; Ir6–Si3 (2.39 Å), 0.93 eV higher; Ir4–Si1 (2.43 Å), 1.03 eV higher; Ir5–Si6 (2.43 Å), 1.08 eV higher; Ir1–Si3 (2.42 Å), 1.09 eV higher; Ir4–Si8 (2.39 Å), 1.12 eV higher; Ir1–Si1 (2.36 Å), 1.31 eV higher; Ir2–Si6 (2.44 Å), 1.34 eV higher; Ir4–Si4 (2.42 Å), 1.36 eV higher. Further pairs were relaxed only with that potential, which puts Ir3–Si5 (2.36 Å), Ir2–Si5 (2.46 Å), Ir1–Si4 (2.43 Å) and 62 more higher, though it can misrank them."]}, "run_times": {"this_property": ["The learned potential PET-OMat, relaxations of a supercell with an antisite pair (128 atoms, 78 defect positions): 3.1 min on 16 vCPUs (AMD EPYC).", "r²SCAN relaxation in a fixed cell, 14 runs (128 atoms, 4 k-points): from 68 s (5 steps) to 2.1 min (8 steps) on 16 vCPUs (AMD EPYC), summing to 22 min.", "r²SCAN single point, 29 runs: from 17 s (64 atoms, 8 k-points) to 1.9 min (128 atoms, 12 k-points) on 16 vCPUs, summing to 40 min.", "Together these used 17 vCPU-hours.", "Its runs, timed or not, include those on the perfect crystal."]}}